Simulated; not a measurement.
{"formula": "Mg4IrGa", "space_group": "I4/mcm", "property": "Bader charges", "method": {"name": "r²SCAN, with Bader's analysis of the density", "program": "our DFT code", "known_error": "In our tests on over 100 crystals, our DFT code's and VASP's mean charges of an element differed by 0.01 e in the median, and by about 0.3 e at most, in perchlorates, where our DFT code's match a calculation with all the electrons."}, "notes": ["A Bader charge is not an oxidation state: in a salt it's usually smaller, and in an alloy it also counts how the atoms share the space.", "Our own script averages the atoms' charges, and gives any maximum of the density on a bond between two like atoms of a non-metal or metalloid to those atoms.", "Electrons between the atoms, as in an electride, count as an atom's unless the density has a maximum there.", "The values leave out spin–orbit coupling."], "values": {"mean_charges_e": {"Mg": 1.36, "Ir": -3.78, "Ga": -1.66}, "mean_basin_volumes_Å3": {"Mg": 9.0, "Ir": 44.9, "Ga": 34.7}}, "structure": {"cell": {"a": 6.557, "c": 10.737}, "sites": [["Mg", "16l", 0.1711, 0.6711, 0.1388], ["Ir", "4a", 0, 0, 0.25], ["Ga", "4c", 0, 0, 0]], "relaxed_in": "r²SCAN", "starting_structure": "a calculated one from the Alexandria database"}, "ground_state": {"method": "r²SCAN", "program": "our DFT code", "energy_above_hull_meV_per_atom": 69, "magnetic_order": "none"}, "run_times": {"this_property": ["Our DFT code, r²SCAN single point with Bader charges (12 atoms, 432 k-points): 41 s on 4 vCPUs (AMD EPYC)."]}}